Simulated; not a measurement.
{"material": "amorphous Si₆₇Al₂₃Zr₁₀ oxynitride with 25% N", "family": "silicate glasses and oxynitrides", "design": {"base": "Si", "second": "Zr", "second_percent": 10, "third": "Al", "third_percent": 23, "fourth": null, "fourth_percent": 0, "nitrogen": 25}, "nominal_atomic_percent": {"Al": 8.6, "N": 15.66, "O": 46.97, "Si": 25.04, "Zr": 3.74}, "method": "The learned potential PET-MAD-S 1.6 cooled 6 melts of about 99 atoms (starting temperature 3800 to 4200 K) at 84 to 92 K/ps, with its pressure corrected to DFT's, to 45% of their starting temperature, and then to 300 K in a few ps. r²SCAN+rVV10 then relaxed each glass's atoms and volume at 0 K. Springs kept the hot anions from pairing. So fast a quench leaves more disorder than a real glass has, and the composition may really crystallise or unmix. VASP then calculated the cells in r²SCAN+rVV10 at one k-point, without spin. A cell counts as relaxed if no force is over 0.15 eV/Å. A learned potential proposes how the ions follow a strain or a field, and directions in which it slides are pinned. That can leave one cell's modulus a fifth too high. The moduli are Voigt's averages, an upper bound. Neighbours are counted within 1.32 times the cation's usual distance to its three nearest anions, and their means are over the cations. The mean bond length averages each kind of bond's median. The formation energy is from the elements' crystals and molecules, whose runs had their own cutoff and k-meshes, with no correction. The electrons' responses are plain r²SCAN's. The spectrum is of independent electrons on a finer mesh, with the empty bands raised by HSE06's shift. Tauc's line is fitted where α is 30,000 to 200,000 per cm, and no gap is given where it ends well below the cells' lowest transitions. The index is at 633 nm, from ε∞ in a finite field, with that spectrum's dispersion.", "check_against_measurements": {"summary": "Against measurements on dense films and bulk glasses of oxides and oxynitrides, this method's mean error, and its root-mean-square error in a change, were: density 1% low and 5% (45 cases); Young's modulus 18% low and 21% (29 cases); index 1% high and 3% (34 cases); dielectric constant κ 3% low and 37% (76 cases); Tauc gap 13% low and 23% (31 cases, and 1 with no value). Over amorphous materials of all sorts, they were 1% high and 2% for 50 bond lengths, and 1% high and 13% for 53 coordination numbers. No formation energy or thermal conductivity was compared.", "properties": {"density": {"bar": "met", "least_change_taken_as_resolved": "12%"}, "Young's modulus": {"bar": "missed, with an error in a change of 21% (23% among films), against a bar of 11% and 64% for predicting no change", "least_change_taken_as_resolved": "26%"}, "refractive index": {"bar": "missed, with an error in a change of 4.1% among films, against a bar of 3.5% and 19% for predicting no change", "least_change_taken_as_resolved": "7%"}, "dielectric constant κ": {"bar": "missed, with an error in a change of 37% (45% among films), against a bar of 15% and 90% for predicting no change", "least_change_taken_as_resolved": "57%"}, "Tauc gap": {"bar": "missed, with an error in a change of 23%, against a bar of 9% and 39% for predicting no change", "least_change_taken_as_resolved": "26%"}, "mean bond length": {"bar": "missed, with an error in a change of 2.7% among films, against a bar of 2% and 22% for predicting no change", "least_change_taken_as_resolved": "4%"}, "mean coordination number": {"bar": "missed, with an error in a change of 13% (15% among films), against a bar of 10% and 69% for predicting no change", "least_change_taken_as_resolved": "17%"}}}, "density_g_per_cm3": {"mean": 2.955, "standard_error": 0.049, "cells": 6}, "youngs_modulus_gpa": {"mean": 122.877, "standard_error": 5.243, "cells": 6}, "refractive_index": {"mean": 1.736, "standard_error": 0.019, "cells": 4}, "static_dielectric_constant": {"mean": 7.211, "standard_error": 0.412, "cells": 4}, "tauc_gap_ev": {"mean": 3.931, "standard_error": 0.224, "cells": 4}, "mean_coordination": {"mean": 4.266, "standard_error": 0.036, "cells": 6}, "mean_bond_length_angstrom": {"mean": 1.766, "standard_error": 0.009, "cells": 6}, "formation_energy_ev_per_atom": {"mean": -2.53, "standard_error": 0.008, "cells": 6}, "reuss_lower_bound_on_youngs_modulus_gpa": 116.289, "neighbours": {"Al": {"N": {"number": 1.216, "median_distance_angstrom": 1.878}, "O": {"number": 3.137, "median_distance_angstrom": 1.811}}, "N": {"Al": {"number": 0.667, "median_distance_angstrom": 1.878}, "Si": {"number": 2.086, "median_distance_angstrom": 1.707}, "Zr": {"number": 0.333, "median_distance_angstrom": 2.148}}, "O": {"Al": {"number": 0.573, "median_distance_angstrom": 1.811}, "Si": {"number": 1.444, "median_distance_angstrom": 1.634}, "Zr": {"number": 0.348, "median_distance_angstrom": 2.167}}, "Si": {"N": {"number": 1.302, "median_distance_angstrom": 1.707}, "O": {"number": 2.705, "median_distance_angstrom": 1.634}}, "Zr": {"N": {"number": 1.409, "median_distance_angstrom": 2.148}, "O": {"number": 4.409, "median_distance_angstrom": 2.167}}}, "spectrum": {"note": "Near and below the gap it includes the defect states that so fast a quench leaves.", "photon_energy_ev": [2.9, 3.4, 3.9, 4.4, 4.9, 5.4, 5.9, 6.4, 6.9], "epsilon_2": [0.0, 0.001, 0.013, 0.053, 0.187, 0.314, 0.711, 0.707, 0.904]}, "notes_on_the_results": {"remarks": ["HSE06's highest filled and lowest empty levels at Γ, which may be a defect's, lie 4.17, 3.21, 3.89, 3.86 eV apart in the cells. It puts the six levels on each side of the gap 1.03 eV further apart, on average, than r²SCAN does.", "Tauc's line is fitted to the cells' mean r²SCAN spectrum of independent electrons, raised by that much, where α is 30,000 to 200,000 cm⁻¹. α first reaches 10,000 cm⁻¹ at 4.65 eV and 100,000 cm⁻¹ at 5.90 eV.", "The cells' own indices are 1.773, 1.732, 1.684, 1.753, and those cells' mean density is 2.955 g/cm³."]}, "run_times": ["melt and quench on the learned potential PET-MAD-S 1.6 (with VASP's single points, to correct its pressure), 6 runs (96 to 102 atoms): 2,945 to 8,574 s each on 4 vCPUs (Intel Xeon).", "r²SCAN+rVV10 relaxation in VASP, 6 runs (96 to 102 atoms): 221 to 475 s each on 16 vCPUs (AMD EPYC).", "r²SCAN response to a field in VASP, 4 runs (99 atoms): 1,698 to 2,123 s each on 16 vCPUs (AMD EPYC).", "r²SCAN+rVV10 force constants in VASP, 4 runs (99 atoms): 383 to 577 s each on 16 vCPUs (AMD EPYC).", "r²SCAN+rVV10 elastic constants in VASP, 6 runs (96 to 102 atoms): 734 to 3,892 s each on 16 vCPUs (AMD EPYC, Intel Xeon).", "HSE06 levels in VASP, 4 runs (99 atoms): 117 to 168 s each on 16 vCPUs (AMD EPYC, Intel Xeon).", "r²SCAN optical spectrum in VASP, 4 runs (99 atoms): 406 to 756 s each on 16 vCPUs (AMD EPYC).", "r²SCAN response to a field in VASP (again, by damped steps, as the Born charges had missed their sum rule) (99 atoms): 1,670 s on 16 vCPUs (AMD EPYC)."]}